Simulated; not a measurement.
{"formula": "AgGaS2", "space_group": "I-42d", "property": "surface energy and band edges", "of": {"face": "(1 1 0)", "termination": "S, with AgGa at 0.16 Å beneath it as cut"}, "method": {"name": "r²SCAN on a slab, with HSE06 for the band edges that are marked so", "program": "dft", "known_error": "In our tests on ten faces, ionisation energies were on average 0.4 eV off in HSE06 and 0.8 in r²SCAN, and up to 1.1 and 1.7 too low (MgO), and seven faces' affinities 0.3 and 0.4 eV off on average, and up to 0.9 and 1.2; the surface energy is untested."}, "notes": ["The cut breaks 4.7 Ag–S (2.56 Å) and 4.7 Ga–S (2.29 Å) bonds per nm², for the two new faces together.", "The slab is bare and stoichiometric. A learned potential (PET-OMat) chose its cut and starting positions, from which r²SCAN relaxed it, with its middle held. A reconstruction may have been missed.", "The remaining notes are on the crystal's structure and ground state.", "r²SCAN puts Cu's and Ag's filled d levels too high, so such a compound's gap is typically 0.6 to 1.1 eV too narrow, and can close."], "values": {"surface_energy_J_per_m2": 0.46, "ionisation_energy_eV": 6.06, "electron_affinity_eV": 4.49, "ionisation_energy_hse06_eV": 6.53, "electron_affinity_hse06_eV": 4.28, "gap_at_face_eV": 1.57, "tensile_surface_stress_averaged_over_directions_N_per_m": 0.6, "outer_atoms_move_out_from_slab_middle_A": {"S": 0.36}}, "structure": {"cell": {"a": 5.756, "c": 10.391}, "sites": [["Ag", "4a", 0, 0, 0], ["Ga", "4b", 0, 0, 0.5], ["S", "8d", 0.2893, 0.25, 0.125]], "relaxed_in": "r²SCAN", "starting_structure": "a measured one from the Crystallography Open Database", "slab": {"atoms": 40, "thickness_A": 20.4, "surface_cell": {"a": 6.6, "b": 6.6, "gamma": 103.8}}}, "ground_state": {"method": "r²SCAN", "program": "dft", "energy_above_hull_meV_per_atom": 0, "magnetic_order": "none"}, "run_times": {"this_property": ["The learned potential PET-OMat, first guess at the structure, which DFT may not use (8 atoms): 10 s on 4 vCPUs (AMD EPYC).", "The learned potential PET-OMat, screening and relaxations of candidate slabs, 3 runs (at most 128 atoms): from 42 s (1 face) to 3.9 min (13 faces) on 16 vCPUs (Intel Xeon), summing to 5.6 min.", "r²SCAN relaxation in a fixed cell, 6 runs (cell with vacuum): from 16 s (24 atoms, 9 k-points, 4 steps) to 77 s (72 atoms, 6 k-points, 6 steps) on 16 vCPUs, summing to 3.4 min.", "r²SCAN single point, 7 runs: from 8 s (8 atoms, 80 k-points) to 52 s (24 atoms, 16 k-points, cell with vacuum) on 4 vCPUs (AMD EPYC), summing to 2.8 min.", "r²SCAN single point, 6 runs (cell with vacuum): from 12 s (24 atoms, 16 k-points) to 53 s (72 atoms, 8 k-points) on 16 vCPUs (AMD EPYC), summing to 2.6 min.", "r²SCAN single point with band energies, 3 runs (cell with vacuum): from 51 s (32 atoms, 16 k-points, bands at 29 k-points) to 2.0 min (72 atoms, 8 k-points, bands at 18 k-points) on 16 vCPUs (AMD EPYC), summing to 3.7 min.", "r²SCAN single point with band energies (8 atoms, 75 k-points, bands at 1 k-point): 6 s on 4 vCPUs (AMD EPYC).", "HSE06 single point with band energies (8 atoms, 75 k-points, bands at 1 k-point): 16 s on 16 vCPUs (AMD EPYC).", "HSE06 single point, 3 runs (cell with vacuum): from 3.1 min (24 atoms, 4 k-points) to 33 min (48 atoms, 3 k-points) on 16 vCPUs (AMD EPYC), summing to 40 min.", "Together these used 15 vCPU-hours.", "These runs were for 3 cuts of its faces together."]}}